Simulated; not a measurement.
{"formula": "InGaSe3", "space_group": "P2_1/m", "property": "spin–orbit splittings at the band edges", "method": {"name": "r²SCAN with spin–orbit coupling", "program": "dft", "known_error": "In our tests on 11 semiconductors with no atom heavier than tellurium, r²SCAN's split-off energies were typically 5% under the measured ones (in Carrier and Wei, arXiv:cond-mat/0403409), while its gaps are usually too narrow, and its spin splittings have had only one test against measurement (Sakano et al., arXiv:1205.3005)."}, "notes": ["The bands, and so the gap, were made self-consistent with spin–orbit coupling, with no atom moved.", "The crystal has an inversion, which with time reversal keeps every level twofold, so no band's spins are split.", "Coordinates of k are in the reciprocal axes of the conventional cell.", "The remaining notes are on the crystal's structure and ground state.", "The gap in r²SCAN+rVV10 is typically 20 to 30% too narrow, by our tests."], "caution": "The crystal's structure or ground state is in some doubt; see the notes after the results.", "values": {"r²SCAN_gap_without_the_coupling_eV": 1.49, "r²SCAN_gap_with_the_coupling_eV": 1.47, "valence_top_at": "near k = (0.25, 0, −0.17)", "conduction_bottom_at": "near k = (0.33, 0, 0.25)", "valence_spin_splitting_meV": 0, "valence_spin_splitting_coefficient_α_eV_Å": 0, "conduction_spin_splitting_meV": 0, "conduction_spin_splitting_coefficient_α_eV_Å": 0}, "structure": {"cell": {"a": 6.523, "b": 3.872, "c": 11.259, "beta": 111.52}, "sites": [["In", "2e", 0.1212, 0.25, 0.1753], ["Ga", "2e", 0.3942, 0.25, 0.7408], ["Se", "2e", 0.0149, 0.25, 0.706], ["Se", "2e", 0.4692, 0.75, 0.6322], ["Se", "2e", 0.7192, 0.25, -0.0564]], "relaxed_in": "r²SCAN+rVV10", "starting_structure": "a calculated one from the Alexandria database"}, "ground_state": {"method": "r²SCAN+rVV10", "program": "dft", "energy_above_hull_meV_per_atom": 47, "magnetic_order": "none"}, "notes_on_the_results": {"notes": ["Without the coupling, neither edge is a threefold level that lies clear of the other bands, so no split-off energy is given.", "The remaining notes are on the crystal's structure and ground state.", "The crystal's relaxation moved far from the starting structure.", "The crystal lies 47 meV per atom above another structure of this formula, one from the Materials Project in space group P6_1."]}, "run_times": {"this_property": ["r²SCAN single point, 2 runs (10 atoms): 9 s (36 k-points) and 32 s (150 k-points) on 4 vCPUs (Intel Xeon).", "r²SCAN single point with band energies (10 atoms, 36 k-points, bands at 85 k-points): 11 s on 16 vCPUs (Intel Xeon).", "r²SCAN single point with band energies, 2 runs (10 atoms, 36 k-points): 25 s (bands at 40 k-points) and 27 s (bands at 44 k-points) on 4 vCPUs (Intel Xeon).", "r²SCAN+SOC single point with band energies (10 atoms, 36 k-points, with a search for the band edges over many further k-points): 13 s on 16 vCPUs (Intel Xeon).", "Together these used 13 vCPU-minutes."]}}